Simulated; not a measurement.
{"fragment": "CO", "formula": "CO", "face": "θ-CuAl₂(001)", "about": "Part of a network of reactions for the thermal atomic layer deposition of CuAl2 on itself. The slab was cut from the crystal at rev-vdW-DF2's lattice (a = 6.044, c = 4.870 Å), and is 7.1 Å thick, with its lowest 55% of atoms held and Al outermost. In rev-vdW-DF2 it had the lowest surface energy of 29 endings of 9 low-index faces that aren't polar, each in its smallest cell, at chemical potentials midway between those of the film's equilibria with its two neighbouring solids. In rev-vdW-DF2's tests of this slab with Cl, CO and an adatom, a finer k-mesh than the energies' moved an energy of adsorption by up to 0.07 eV (5.8%), a wider cell (where the site was the same) by 0.02 eV (1.8%), and more held layers by 0.10 eV (8.0%), where the percentages are of those energies' mean size. The film is taken to be this form of the crystal, though it may grow in another, or be amorphous.", "method": "Plane-wave PAW DFT. rev-vdW-DF2 made the structures and vibrations, from starts that learned potentials proposed, and r²SCAN+rVV10, optB88-vdW and RPBE are single points on those structures. optB88-vdW is close kin to rev-vdW-DF2, so their agreement shows little, and RPBE has no dispersion, so it binds large fragments too weakly. A star marks what is adsorbed. Each fragment is alone in its cell on a clean face, where a film that grows is crowded and rough. Energies are electronic, with no zero-point energy unless they say so. The slab is Al64Cu24, with its lowest 48 atoms held, in a cell of 1.46 nm² by 22.5 Å, with a dipole correction. Its k-mesh is 3×3 for structures and 3×3 for energies, which are extrapolated from a Gaussian smearing of 0.2 eV. Each energy had a search for lower electronic states. rev-vdW-DF2's also tested for a magnet, and the other methods have spin only where it found one. Free molecules and solids were relaxed in rev-vdW-DF2 too, in cells and meshes of their own, and each method has one cutoff for them and the slab. Atoms count as bonded within 1.22 times the sum of their covalent radii plus 0.1 Å, and hollows of different stacking aren't told apart. Wavenumbers are with the slab held still, so by the reduced mass the stretch of a bond to one of its atoms is too low, by up to about half where that atom is much the lighter.", "search": "The learned potential PET-MAD relaxed 40 starts, which were made by docking it at random sites. It then tried 16 changes to the lowest. Another learned potential relaxed 48 more starts. DFT relaxed 5 of the proposed structures.", "known_errors": ["Against 9 binding energies of H, O and small molecules on Ru, Rh and Ir, derived from measurements, the mean absolute error was 0.33 eV (29% of the mean size) in rev-vdW-DF2, 0.49 (43%) in r²SCAN+rVV10, 0.33 (29%) in optB88-vdW and 0.29 (25%) in RPBE. In rev-vdW-DF2, all of them were too strong. RPBE's error is mostly that of NH₃ and two alkanes, which it binds too weakly or not at all. In rev-vdW-DF2, 7 differences between them of over 0.2 eV (0.61 on average) were 25% off, and 100% had the right sign. So rev-vdW-DF2 missed our pass mark (0.2 eV and 25%, with differences under 50% off and 85% right in sign). Trends between faces are barely tested. No measured case had a halogen, a precursor or a large ligand, or was on Mo or a compound.", "A random 75 early fragments were searched again, about three times as hard and from another seed. In rev-vdW-DF2 that found a state over 0.1 eV lower (3% of a mean formation energy) in 6 of them, by at most 0.8 eV. The larger ones among them had had about 50 to 65 starts on PET-MAD, where later ones have 112."], "adsorption_energy_eV": {"reaction": "CO(g) → CO*", "rev-vdW-DF2": -0.82, "r²SCAN+rVV10": -0.8, "optB88-vdW": -0.87, "RPBE": -0.22, "range": "0.65 eV, 96% of their mean size (0.07 eV without RPBE)", "signs": "agree"}, "formation_energy_eV": {"reaction": "CH4(g) + H2O(g) → CO* + 3 H2(g)", "rev-vdW-DF2": 1.93, "r²SCAN+rVV10": 2.27, "optB88-vdW": 1.76, "RPBE": 2.5, "range": "0.74 eV, 35% of their mean size (0.51 eV without RPBE)", "signs": "agree"}, "desorption": {"about": "Whole, by detailed balance with an ideal gas, assuming that every collision sticks with no barrier, on 15 sites a nm². It may react sooner. The adsorbate's atoms vibrate harmonically on a rigid slab, with imaginary modes and those under 50 cm⁻¹ raised to that, which understates the entropy of what is loosely bound.", "°C": [200, 300, 400], "rev-vdW-DF2_zero_point_change_on_adsorbing_eV": 0.04, "free_energy_of_adsorption_at_10_Pa_eV": {"rev-vdW-DF2": [0.41, 0.66, 0.91], "r²SCAN+rVV10": [0.43, 0.68, 0.93], "optB88-vdW": [0.35, 0.61, 0.86]}, "log10_rate_constant_per_s": {"rev-vdW-DF2": [8.5, 9.9, 10.9], "r²SCAN+rVV10": [8.7, 10.1, 11.1], "optB88-vdW": [7.9, 9.5, 10.5], "range": [0.8, 0.6, 0.6]}, "unbound_at_this_structure_or_too_weakly_bound_for_a_rate_in": ["RPBE"]}, "in_rev-vdW-DF2": {"bonded": "C to 3 Al and 1 Cu; O to 2 Al", "bonds_to_the_slab_Å": {"C1–Al(s)": [2.0, 2.02, 2.46], "C1–Cu(s)": [2.02], "O2–Al(s)": [1.95, 1.95]}, "own_bonds_Å": {"C1–O2": 1.48}, "bader_charge_e": -2.55, "bader_charges_e": {"C1": -1.18, "O2": -1.37}, "work_function_eV": {"clean": 4.06, "with_it": 4.15}, "d_band_centre_of_the_bonded_atoms_when_clean_eV": -3.8, "largest_move_of_a_slab_atom_Å": 0.45, "wavenumbers_cm-1": "297 319 356 427 539 800", "poses_and_their_eV_above_it_on_the_structures_mesh": [["C to 3 Al and 1 Cu; O to 2 Al", 0.0], ["C to 3 Al; O to 1 Al", 0.02], ["C to 1 Al", 0.06], ["C to 3 Al; O to 1 Al", 0.07]], "structure_Å": "C1 0.00 0.00 0.83; O2 0.29 1.33 1.39; Cu(s) 0.08 0.36 -1.16; Al(s) -1.84 -0.65 0.31; Al(s) 1.20 -1.52 0.34; Al(s) 1.91 1.47 0.32; Al(s) -0.81 2.42 0.20"}, "run_times": ["a search for a fragment's poses with the learned potential PET-MAD (90 atoms): 152 s on 16 vCPUs (AMD EPYC).", "relaxations with a learned potential, and not DFT (90 atoms): 10 s on one shared H100.", "rev-vdW-DF2 relaxation of a slab, 6 runs (88 to 90 atoms): 45 to 173 s each on 16 vCPUs (AMD EPYC).", "rev-vdW-DF2 single point on a slab, with a search for lower electronic states, 4 runs (88 to 90 atoms): 23 to 290 s each on 16 vCPUs (AMD EPYC).", "r²SCAN+rVV10 single point on a slab, with a search for lower electronic states, 2 runs (88 to 90 atoms): 96 to 107 s each on 16 vCPUs (AMD EPYC).", "optB88-vdW single point on a slab, with a search for lower electronic states, 2 runs (88 to 90 atoms): 29 to 35 s each on 16 vCPUs (AMD EPYC).", "RPBE single point on a slab, with a search for lower electronic states, 2 runs (88 to 90 atoms): 28 to 29 s each on 16 vCPUs (AMD EPYC).", "rev-vdW-DF2 force constants of an adsorbate by finite differences in the DFT code (90 atoms): 243 s on 16 vCPUs (AMD EPYC)."]}